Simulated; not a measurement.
{"formula": "Nb2ZnIn", "space_group": "P4/mmm", "property": "orbital make-up of the electronic states", "method": {"name": "r²SCAN, with Löwdin's projections of the states", "program": "our DFT code", "known_error": "In our tests on 61 crystals, our DFT code and VASP agreed within 0.05 eV on a centre and 1 point on a share nine times in ten, but another choice of orbitals often changes a share by 10 to 60% of itself, and typically moves a centre by 0.1 eV, or by 0.3 for an early metal's d and 0.7 for a metal's p."}, "notes": ["Our DFT code projects the states on free atoms' orbitals, made orthogonal by Löwdin's method, and our own script averages over energy, so counts and shares are approximate.", "A shell's centre is the mean energy of the middle 80% of its filled states, over all its element's atoms, and its marks are the means around their 10% and 90% points. Its count includes its share of the bonds, so a formally empty shell has one too.", "In our tests against measurement (in arXiv:1505.05245 and arXiv:2007.11150), r²SCAN put the d states of Zn and Cd 1.6 to 3.2 eV too high.", "Energies are from the Fermi level, and states are counted down to −17 eV. A shell may have gaps between its marks, so its centre is a mean and needn't be a level. Weight in a distant band can pull a mark far out, and the centre too.", "Densities of states are of both spins, and are converged to about 5%, except beside narrow peaks and in dips. Those at the Fermi level are averaged over about 0.1 eV, so beside a steep edge they take in its tail.", "The rest of the states lies in shells that aren't named, such as most elements' outer s, or in no orbital, as between the atoms. Most metals' empty p shells aren't projected on, so their neighbours' counts and shares take in part of that weight.", "These states are calculated without spin–orbit coupling, which would split In 5p."], "structure": {"cell": {"a": 3.998, "c": 4.425}, "sites": [["Nb", "2e", 0, 0.5, 0.5], ["Zn", "1a", 0, 0, 0], ["In", "1c", 0.5, 0.5, 0]], "relaxed_in": "r²SCAN", "starting_structure": "a calculated one from the Alexandria database"}, "values": {"filled_shells": {"Nb 4d": {"electrons_per_atom": 4.4, "centre_eV": -2.02, "lower_mark_eV": -4.8, "upper_mark_eV": -0.6}, "Zn 3d": {"electrons_per_atom": 9.9, "centre_eV": -7.45, "lower_mark_eV": -7.7, "upper_mark_eV": -7.3}, "In 5s": {"electrons_per_atom": 1.1, "centre_eV": -6.76, "lower_mark_eV": -8.6, "upper_mark_eV": -3.5}, "In 5p": {"electrons_per_atom": 2.6, "centre_eV": -3.19, "lower_mark_eV": -6.6, "upper_mark_eV": -1.1}}, "states_at_the_fermi_level_per_eV_per_atom": 0.36, "mean_states_per_eV_per_atom_in_ranges_from_the_fermi_level": {"−1.5 to 0 eV": 0.69, "−0.3 to 0 eV": 0.41, "0 to 0.3 eV": 0.32, "0 to 1.5 eV": 0.56}, "shares_at_the_fermi_level_percent": {"Nb 4d": 84, "In 5p": 7, "In 5s": 1, "Zn 3d": 1, "the rest": 7}, "states_at_the_fermi_level_per_eV_per_atom_of_its_element": {"Nb 4d": 0.61, "Zn 3d": 0.014, "In 5s": 0.021, "In 5p": 0.098}}, "ground_state": {"method": "r²SCAN", "program": "our DFT code", "energy_above_hull_meV_per_atom": 51, "magnetic_order": "none"}, "notes_on_the_results": {"notes": ["Within 1.5 eV of the Fermi level the density of states, per eV and atom and averaged over about 0.1 eV, is highest (1.04) at −0.85 eV. Within 1.5 eV of the Fermi level it is lowest (0.30) at +0.25 eV."]}, "run_times": {"this_property": ["Our DFT code, r²SCAN single point with density of states (4 atoms, 648 k-points, 4,335-point k-mesh for the density of states): 24 s on 4 vCPUs (Intel Xeon)."]}}